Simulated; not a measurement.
{"formula": "BaMnO2Se", "space_group": "Cmcm", "property": "magnetic ordering temperature, exchange couplings and magnons", "method": {"name": "r²SCAN fit to collinear orders' energies, with a classical Monte Carlo", "program": "The DFT code and UppASD 6.0.2", "known_error": "On insulators in our tests, it came within a quarter of the measured ordering temperature for 8 of 17, and was mostly too high."}, "notes": ["These values belong to the calculated collinear order, which may well not be the real one, and another order would have others.", "The couplings are from the energies of collinear orders, with the relaxed crystal held. 15 runs were made, in cells of up to 20 atoms. The k-meshes have 45 to 96 points.", "The Curie–Weiss temperature is much rougher than an ordering temperature, and can have the wrong sign where couplings compete.", "A coupling's neighbours are the number of such pairs that an atom of its first site has, on average.", "With the same couplings, quantum spins S would have mean-field and Curie–Weiss temperatures (S + 1)/S times as large as these classical ones.", "For Cr, Mn, Fe and Ni, r²SCAN's couplings are about 1.2 to 2.2 times too strong (judging by Alaei et al., arXiv:2504.15764). Classical spins order too low, which partly hides that in the temperature.", "The remaining notes are on the crystal's structure and ground state.", "r²SCAN can choose the wrong magnetic order, or give one to a crystal that really has none."], "caution": "Some of these results are doubtful; see the notes after them.", "values": {"neel_temperature_K": null, "mean_field_temperature_K": null, "curie_weiss_temperature_K": -35, "model_keeps_the_order": null, "magnon_bandwidth_meV": null, "mean_spins_with_what_they_induce_μB": {"Mn": 3.0}, "chief_couplings": [{"pair": "Mn–Mn", "distance_Å": 2.76, "neighbours": 2, "spins": "half opposed", "J_meV": -3.18}, {"pair": "Mn–Mn", "distance_Å": 5.43, "neighbours": 2, "spins": "opposed", "J_meV": -2.63}, {"pair": "Mn–Mn", "distance_Å": 6.85, "neighbours": 4, "spins": "parallel", "J_meV": 0.18}, {"pair": "Mn–Mn", "distance_Å": 6.99, "neighbours": 4, "spins": "half opposed", "J_meV": 0.49}]}, "structure": {"cell": {"a": 6.229, "b": 12.213, "c": 5.433}, "sites": [["Ba", "4c", 0, 0.1302, 0.25], ["Mn", "4c", 0, 0.5194, 0.25], ["O", "8e", 0.2977, 0, 0], ["Se", "4c", 0, 0.7141, 0.25]], "relaxed_in": "r²SCAN", "starting_structure": "a calculated one from the Alexandria database"}, "ground_state": {"method": "r²SCAN", "program": "dft", "energy_above_hull_meV_per_atom": 99, "magnetic_order": "antiferromagnetic"}, "notes_on_the_results": {"notes": ["They are fitted to E = −Σ J e·e over pairs of unit vectors, so a positive J favours parallel spins. There are 6 couplings, out to 7.0 Å, which take in those of longer bonds. Of the couplings, 2 are too small to tell from none, and taken as none. The fit misses the energies by 0.30 meV per spin, where those energies span 10 meV per spin. So large a misfit could hide weak couplings that matter, so the results are rough.", "All of one atom's couplings add up to: Mn +5.97 meV. In such a sum each counts as positive where it favours this order. In the model, parallel spins lie 7.5 meV per spin above this order, with the structure held.", "Cooled in UppASD, the model ends in a spiral or canted state, 0.23 meV per spin below this order. That gain is 7.2% of the cooled state's energy. In that state the Mn–Mn pairs at 2.76 Å that are parallel in this order have a mean cosine of −0.20, and the Mn–Mn pairs at 2.76 Å that are opposed in this order have a mean cosine of −0.20. The gain is under twice what the fit misses its own energies by, so it doesn't show which state is really lower.", "In a classical Monte Carlo (UppASD) the cooled state orders at 5.2 K, against 25 K in mean field. Since that state isn't the collinear order that was calculated, neither of its temperatures is given as a value. In two directions or three the order has next to no stiffness against a slow twist, since its couplings are weak there, or cancel. The Monte Carlo's figure then rests on what little holds the order together, and on the shape of the sample that was simulated, so it isn't given as a value. Whether and where the real crystal orders would also depend on quantum fluctuations and on the anisotropy, which is left out.", "The remaining notes are on the crystal's structure and ground state.", "The crystal's relaxation moved far from the starting structure.", "Without a U, the gap in r²SCAN of a compound with moments on an open d shell can be several times too narrow."]}, "run_times": {"this_property": ["r²SCAN single point, 7 runs (20 atoms, spin-polarised): from 11 s to 16 s (both of those: 48 k-points) on 16 vCPUs (AMD EPYC), summing to 91 s.", "r²SCAN single point, 8 runs (spin-polarised): from 16 s (10 atoms, 96 k-points) to 50 s (20 atoms, 48 k-points) on 4 vCPUs (AMD EPYC), summing to 3.8 min.", "UppASD, classical Heisenberg Monte Carlo temperature scan with the model's ground state (4 spins and 24 couplings per cell, supercells of some thousands of spins): 20 s on 16 vCPUs (Intel Xeon).", "Together these used 45 vCPU-minutes."]}}